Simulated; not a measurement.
{"formula": "Ca5Cr3O12Cl", "space_group": "P6_3", "property": "phonon spectrum", "method": {"name": "harmonic phonons by finite displacements in r²SCAN+U", "program": "The DFT code for the forces and phonopy 4.13 for the interpolation, with our own scripts for the force constants and sums", "known_error": "In our tests of r²SCAN on magnetic insulators, mostly with a U, the highest optical frequency at Γ, without any longitudinal shift, was typically 1% from the measured one and at worst 35% (17 crystals), and the entropy, which lacks the spins' part, up to 22% too low (4)."}, "notes": ["The force constants are from frozen waves at 8 distinct wavevectors, on a superlattice that is at least 13 Å across.", "Its magnetic state has less symmetry than its space group, as has any distortion that comes with it, which can split modes, and where it makes two kinds of one named point, the softer is listed.", "The LO–TO splitting is from Born charges and ε∞ found by perturbation theory with PBEsol+U, on the crystal as relaxed in PBEsol+U, with a U of 2.8 eV on Cr, so the longitudinal modes and the highest frequency are less sure than the rest.", "The sums over the modes are given whether or not the crystal survives to each temperature, and leave out anharmonicity, thermal expansion and the spins' part.", "The forces are those of its calculated ferrimagnetic order at 0 K.", "An instability between the calculated wavevectors could be missed, as could a weak one to a uniform strain.", "The Debye temperature is that of a Debye spectrum with the same mean frequency, and can lie far from the usual one, which rests on the sound waves.", "The dispersion's lines are in the reciprocal axes of the conventional cell, and run from Γ up to the wave that doubles the primitive cell. A point with * is interpolated, which is least sure for the lowest branches, and can make a real mode imaginary. At ζ = 0 the longitudinal modes have their shift for that direction. The moments make some equivalent directions unlike. Each line is only one of those, and its indices don't say which. Only the lowest and the highest modes are listed, and … stands for the rest.", "The remaining notes are on the crystal's structure and ground state.", "r²SCAN+U can choose the wrong magnetic order, or give one to a crystal that really has none."], "caution": "The crystal's structure or ground state is in some doubt; see the notes after the results.", "structure": {"cell": {"a": 10.174, "c": 6.709}, "sites": [["Ca", "2b", "1/3", "2/3", 0], ["Ca", "2b", "1/3", "2/3", 0.4986], ["Ca", "6c", 0.0336, 0.2778, 0.75], ["Cr", "6c", 0.0302, 0.6187, 0.7531], ["Cl", "2a", 0, 0, 0.3535], ["O", "6c", 0.0854, 0.7403, 0.5562], ["O", "6c", 0.0933, 0.7363, 0.9525], ["O", "6c", 0.1439, 0.5372, 0.7472], ["O", "6c", 0.1509, 0.5208, 0.2507]], "relaxed_in": "r²SCAN+U (U = 1 eV on Cr)", "starting_structure": "a calculated one from the Materials Project"}, "values": {"has_imaginary_modes": false, "highest_frequency_cm-1": 944, "optical_frequencies_at_gamma_cm-1": [35, 64, 64, 69, 73, 83, 83, 85, 85, 88, 91, 97, 97, 101, 102, 111, 112, 123, 123, 125, 137, 150, 150, 151, 151, 155, 161, 173, 173, 178, 181, 181, 192, 193, 194, 196, 196, 198, 198, 202, 209, 210, 211, 211, 215, 215, 219, 220, 220, 222, 227, 233, 235, 235, 240, 240, 252, 254, 256, 258, 258, 267, 270, 276, 276, 284, 284, 292, 292, 292, 297, 303, 304, 306, 313, 332, 333, 343, 346, 346, 348, 362, 363, 370, 377, 377, 393, 393, 398, 409, 409, 416, 426, 426, 448, 458, 468, 468, 470, 719, 731, 732, 733, 735, 756, 758, 758, 774, 774, 776, 798, 844, 845, 850, 851, 853, 856, 867, 867, 889, 889, 905, 944], "frequencies_at_zone_boundary_cm-1": {"M": [31, 47, 47, 61, 61, 68, 69, 80, 80, 80, 92, 93, 96, 97, 99, 100, 103, 108, 109, 114, 119, 122, 127, 129, 130, 141, 143, 158, 162, 163, 165, 168, 170, 174, 182, 183, 183, 185, 186, 194, 194, 198, 202, 202, 205, 209, 211, 213, 218, 222, 222, 223, 226, 226, 234, 245, 246, 248, 255, 256, 258, 262, 264, 272, 274, 278, 284, 288, 288, 292, 294, 295, 299, 300, 303, 306, 310, 314, 332, 335, 343, 345, 347, 348, 357, 360, 365, 377, 383, 391, 393, 400, 400, 412, 422, 429, 442, 442, 447, 465, 473, 474, 721, 723, 728, 739, 746, 748, 758, 764, 772, 779, 806, 808, 846, 848, 850, 853, 853, 854, 867, 869, 872, 915, 935, 942], "A": [60, 60, 67, 67, 85, 85, 87, 87, 98, 98, 101, 101, 106, 106, 116, 116, 121, 121, 122, 122, 137, 137, 139, 139, 143, 143, 145, 145, 152, 152, 172, 172, 182, 182, 184, 184, 192, 192, 194, 194, 196, 196, 203, 203, 208, 208, 209, 209, 220, 220, 225, 225, 232, 232, 238, 238, 240, 240, 249, 249, 262, 262, 264, 264, 266, 266, 276, 276, 277, 277, 290, 290, 297, 297, 301, 301, 318, 318, 336, 336, 339, 339, 358, 358, 358, 358, 359, 359, 400, 400, 401, 401, 402, 402, 436, 436, 439, 439, 440, 440, 462, 462, 739, 739, 749, 749, 774, 774, 778, 778, 789, 789, 802, 802, 846, 846, 847, 847, 853, 853, 871, 871, 874, 874, 918, 918], "L": [63, 63, 75, 75, 82, 82, 91, 91, 94, 94, 102, 102, 104, 104, 110, 110, 118, 118, 125, 125, 134, 134, 144, 144, 149, 149, 152, 152, 155, 155, 166, 166, 176, 176, 180, 180, 189, 189, 192, 192, 197, 197, 198, 198, 210, 210, 212, 212, 220, 220, 225, 225, 231, 231, 237, 237, 243, 243, 254, 254, 258, 258, 263, 263, 272, 272, 277, 277, 280, 280, 290, 290, 301, 301, 305, 305, 315, 315, 335, 335, 339, 339, 353, 353, 355, 355, 372, 372, 387, 387, 401, 401, 403, 403, 430, 430, 441, 441, 442, 442, 458, 458, 745, 745, 747, 747, 761, 761, 784, 784, 794, 794, 798, 798, 847, 847, 848, 848, 850, 850, 868, 868, 876, 876, 922, 922]}, "dispersion_cm-1": {"(ζ, 0, 0)": {"ζ = 0": [0, 0, 0, 35, 64, 65, 69, 73, 83, 85, 85, 88, 88, 91, 97, 97, 101, "…", 867, 889, 905, 927, 944], "ζ = 1/4*": [26, 28, 33, 54, 65, 67, 69, 72, 76, 82, 86, 88, 94, 95, 98, "…", 867, 880, 911, 931, 944], "ζ = 1/2": [31, 47, 47, 61, 61, 68, 69, 79, 80, 80, 92, 93, 96, 97, 99, "…", 869, 872, 915, 935, 942]}, "(ζ, ζ, 0)": {"ζ = 0": [0, 0, 0, 35, 64, 65, 69, 73, 83, 85, 85, 88, 88, 91, 97, 97, 101, "…", 867, 889, 905, 927, 944], "ζ = 1/3*": [31, 55, 55, 61, 61, 64, 67, 76, 77, 77, 94, 94, 95, 99, 101, "…", 869, 869, 916, 938, 939], "ζ = 1/2": [31, 47, 47, 61, 62, 66, 69, 79, 80, 80, 92, 93, 96, 97, 98, 100, "…", 869, 872, 915, 935, 942]}, "(0, 0, ζ)": {"ζ = 0": [0, 0, 0, 39, 64, 64, 69, 73, 83, 83, 85, 85, 88, 91, 97, 97, 101, 102, "…", 867, 867, 889, 889, 905, 944], "ζ = 1/4*": [35, 39, 68, 68, 70, 74, 77, 86, 88, 89, 90, 90, 94, 107, 108, "…", 868, 883, 885, 907, 935], "ζ = 1/2": [60, 60, 67, 67, 85, 85, 87, 87, 98, 98, 101, 101, 106, 106, 116, 116, 121, 121, 122, 122, 137, 137, 139, 139, 143, 143, 145, 145, 152, 152, "…", 847, 847, 853, 853, 871, 871, 874, 874, 918, 918]}}, "density_of_states": {"bin_width_cm-1": 50, "percent_of_modes": [1, 9, 11, 12, 13, 12, 7, 7, 6, 2, 0, 0, 0, 0, 4, 5, 4, 5, 2]}, "mean_frequency_cm-1": 347, "mean_frequency_by_element_cm-1": {"Ca": 202, "Cr": 379, "Cl": 161, "O": 415}, "debye_temperature_of_the_mean_frequency_K": 666, "widest_gap_cm-1": 243, "branch_groups": [{"branches": 102, "range_cm-1": [0, 476], "kinetic_energy_percent": {"O": 52, "Ca": 29, "Cr": 13}}, {"branches": 12, "range_cm-1": [719, 823], "kinetic_energy_percent": {"O": 75, "Cr": 24}}, {"branches": 6, "range_cm-1": [844, 856], "kinetic_energy_percent": {"O": 93}}, {"branches": 6, "range_cm-1": [866, 944], "kinetic_energy_percent": {"O": 69, "Cr": 31}}], "zero_point_energy_meV_per_atom": 64.5, "vibrational_free_energy_meV_per_atom": {"50 K": 64, "100 K": 62, "200 K": 51, "298 K": 32, "600 K": -62, "1000 K": -242}, "vibrational_entropy_J_per_K_mol_atoms": {"50 K": 1.7, "100 K": 6.0, "200 K": 14.9, "298 K": 22.0, "600 K": 37.0, "1000 K": 49.1}, "isochoric_heat_capacity_J_per_K_mol_atoms": {"50 K": 3.6, "100 K": 9.4, "200 K": 16.1, "298 K": 19.3, "600 K": 23.0, "1000 K": 24.2}, "isochoric_specific_heat_at_298_K_J_per_g_K": 0.696, "mean_on_site_force_constant_N_per_m": {"Ca": 115, "Cr": 706, "Cl": 63, "O": 227}, "rms_displacement_along_one_axis_at_298_K_Å": {"Ca": 0.103, "Cr": 0.087, "Cl": 0.139, "O": 0.114}, "rms_displacement_along_one_axis_at_0_K_Å": {"Ca": 0.052, "Cr": 0.042, "Cl": 0.062, "O": 0.064}, "rms_displacement_by_axis_at_298_K_Å": {"Ca": {"c": 0.091, "perpendicular to c": 0.109}, "Cr": {"c": 0.096, "perpendicular to c": 0.083}, "Cl": {"c": 0.176, "perpendicular to c": 0.116}, "O": {"c": 0.104, "perpendicular to c": 0.118}}}, "ground_state": {"method": "r²SCAN+U", "program": "dft", "energy_above_hull_meV_per_atom": 3, "magnetic_order": "ferrimagnetic", "kind_of_order_is_decided_in_this_method": false}, "notes_on_the_results": {"notes": ["The optical frequencies at Γ are without the shift of the longitudinal modes, which takes none above the highest.", "The zone's boundary is listed only where a wave doubles the cell. The softest mode there has 88% of its kinetic energy on Cl, and moves the atoms mostly along c. Cl moves furthest.", "The remaining notes are on the crystal's structure and ground state.", "The crystal's relaxation began in space group P6_3/m with 42 atoms in the primitive cell, and didn't keep that symmetry.", "The magnetic order is undecided, since the lowest states are too close to rank with confidence.", "In our tests on oxides of tetravalent or pentavalent Cr, so narrow a gap in r²SCAN with a U was typically a quarter of HSE06's. So it may be several times too narrow, though the only one that we could set against measurement was too wide."]}, "run_times": {"this_property": ["r²SCAN+U single point, 568 runs (spin-polarised): from 1.9 min (42 atoms, 96 k-points) to 18 min (84 atoms, 48 k-points) on 16 vCPUs, summing to 65 h.", "PBEsol+U single point, 2 runs (42 atoms, 16 k-points, spin-polarised): 32 to 40 s each on 4 vCPUs (AMD EPYC).", "PBEsol+U single point, 2 runs (42 atoms, spin-polarised): 57 s (72 k-points) and 1.8 min (96 k-points) on 16 vCPUs (AMD EPYC).", "PBEsol+U search for the lowest filling of the orbitals (42 atoms, 9 k-points, spin-polarised, light settings): 4.8 min on 4 vCPUs (AMD EPYC).", "PBEsol+U relaxation (42 atoms, 36 k-points, spin-polarised, 8 steps): 77 s on 16 vCPUs (AMD EPYC).", "PBEsol+U single point with band energies, 2 runs (42 atoms, 72 k-points, spin-polarised): 85 s (bands at 66 k-points) and 1.7 min (bands at 21 k-points) on 16 vCPUs.", "PBEsol+U DFPT permittivity and Born charges with their ground state (42 atoms, 72 k-points, further k-points of its own for the field's response, spin-polarised): 7.4 min on 16 vCPUs (AMD EPYC).", "phonopy, phonon spectrum and thermal properties from given force constants (42 atoms): 13 s on 4 vCPUs (AMD EPYC).", "phonopy, phonon density of states from given force constants (42 atoms): 5 s on 4 vCPUs (AMD EPYC).", "phonopy, phonon dispersion from given force constants (42 atoms): 2 s on 4 vCPUs (AMD EPYC).", "Together these used 1043 vCPU-hours."]}}